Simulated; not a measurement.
{"formula": "Ti3Pd3GeSi2", "space_group": "P-62m", "property": "band gap", "method": {"name": "HSE06, without phonons or spin–orbit coupling", "program": "dft", "known_error": "In our tests HSE06 closed several narrow gaps, of up to 0.3 eV, and an optical one of 0.75 eV. A zero can also be false where the real crystal has a lower symmetry."}, "values": {"band_gap_eV": 0.0}, "structure": {"cell": {"a": 6.443, "c": 3.775}, "sites": [["Ti", "3f", 0.4178, 0, 0], ["Pd", "3g", 0.7361, 0, 0.5], ["Ge", "1a", 0, 0, 0], ["Si", "2d", "1/3", "2/3", 0.5]], "relaxed_in": "r²SCAN", "starting_structure": "a calculated one from the Open Quantum Materials Database"}, "ground_state": {"method": "r²SCAN", "program": "dft", "energy_above_hull_meV_per_atom": 43, "band_gap_eV": 0.0, "magnetic_order": "none"}, "run_times": {"this_property": ["HSE06 single point with band energies (9 atoms, 175 k-points, bands at 11 k-points): 61 s on 16 vCPUs (AMD EPYC)."]}}